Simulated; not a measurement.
{"formula": "Ni4GeSi3", "space_group": "P2_1/m", "property": "lattice thermal conductivity", "of": {"temperature_K": 300}, "method": {"name": "the phonons' Boltzmann equation with three-phonon, four-phonon and isotope scattering but none by electrons, and wave-like tunnelling between branches, on forces from r²SCAN", "program": "The DFT code, phono3py 4.13 and FourPhonon 1.3, with our own scripts for the force constants", "known_error": "In our test on six metals, against the lattice's part in published calculations that have the electrons' scattering, three came within 15% and three were about 2 to 4 times too high, and four carbides and nitrides that we checked for their high values were 4 to 9 times too high."}, "notes": ["The conductivity is the ordered model's. Scattering by disorder is left out, so the disordered alloy's may be several times lower, above all where it mixes unlike masses.", "The conductivity is a mean over directions, for the perfect lattice as it is at 0 K, whether or not that survives to this temperature.", "The force constants were fitted to the forces in 86 randomly displaced supercells, without the long-range forces of Born charges, which need a gap.", "In r²SCAN the crystal has no gap, or one of under 0.1 eV. Heat that electrons carry, which is most of a good metal's, is left out, and so is their scattering of phonons. In our test, InAs, InSb and black phosphorus, whose calculated gaps are under 0.1 eV, came within 13% of their measured conductivities. Cu, TiC and θ-TaN came within 15% of the lattice's part in published calculations that have that scattering, but W was 4 times as high. Al was about 2 to 3.5 times as high as published even without it. TiN, HfN, TaC and NbC, which were checked for their high values, were 4 to 9 times as high as published lattice parts.", "The strongest bonds set the cubic forces' share, which says little of a loosely held atom.", "The carriers' medians are weighted by the heat that each mode carries, and that of the free path needn't be the product of the other two. These medians follow whichever modes still carry the heat, so more scattering can raise them.", "Branches are counted from the lowest at each wavevector.", "The phonons' mesh has 585 wavevectors, and a listed mode's share of the heat is that of all its equivalent wavevectors together. The modes nearest Γ also stand for the longer waves that the mesh misses, so their shares, and those of the lowest frequencies, depend on the mesh.", "Tunnelling between branches is in the conductivity, and is left out of the shares of the heat and of the medians. Tunnelling isn't calculated again for any figure in grains, with one isotope or without four-phonon scattering.", "The grains' walls are taken to scatter every phonon.", "The heat capacity and the diffusivity too are the vibrations' alone.", "The supercells' electrons are smeared by 0.2 eV, which weakens any anomaly that comes from the Fermi surface.", "Wavevectors q are in the reciprocal axes of the conventional cell."], "values": {"conductivity_W_per_m_K": 7.9, "conductivity_by_axis_W_per_m_K": {"a": 8.5, "b": 7.5, "c": 7.7}, "isotopically_pure_conductivity_W_per_m_K": 8.0, "conductivity_in_100_nm_grains_W_per_m_K": 5.1, "lattice_thermal_diffusivity_mm2_per_s": 2.6, "isochoric_heat_capacity_MJ_per_m3_K": 3.0, "heat_carriers": {"median_free_path_nm": 41, "median_speed_km_per_s": 3.6, "median_lifetime_ps": 9.7, "percent_of_heat_capacity_that_carries_half_the_heat": 0.77}, "frequency_below_which_heat_is_carried_cm-1": {"50%": 73, "90%": 147}, "percent_of_heat_by_frequency_cm-1": {"0 to 40": 17, "40 to 60": 19, "60 to 80": 19, "80 to 100": 15, "100 to 120": 13, "120 to 140": 6, "140 to 160": 3, "160 to 180": 2, "180 to 200": 2, "over 200": 5}, "percent_of_heat_by_branch": {"1": 25, "2": 19, "3": 24, "4": 6, "5": 7, "6": 4, "7 to 48": 15}, "modes_that_carry_the_most_heat": [{"branch": 3, "at": "q = (1/9, 0, 0)", "equivalent_wavevectors": 2, "frequency_cm-1": 46, "speed_km_per_s": 6.3, "lifetime_ps": 48, "percent_of_heat": 3.5}, {"branch": 3, "at": "q = (0, 1/13, 0)", "equivalent_wavevectors": 2, "frequency_cm-1": 44, "speed_km_per_s": 5.6, "lifetime_ps": 53, "percent_of_heat": 3.4}, {"branch": 3, "at": "q = (0, 0, 1/5)", "equivalent_wavevectors": 2, "frequency_cm-1": 35, "speed_km_per_s": 5.9, "lifetime_ps": 69, "percent_of_heat": 3.3}, {"branch": 3, "at": "q = (0, 1/13, 1/5)", "equivalent_wavevectors": 4, "frequency_cm-1": 61, "speed_km_per_s": 6.1, "lifetime_ps": 20, "percent_of_heat": 2.3}, {"branch": 2, "at": "q = (1/9, 0, 0)", "equivalent_wavevectors": 2, "frequency_cm-1": 32, "speed_km_per_s": 4.5, "lifetime_ps": 47, "percent_of_heat": 1.7}, {"branch": 1, "at": "q = (0, 1/13, 1/5)", "equivalent_wavevectors": 4, "frequency_cm-1": 26, "speed_km_per_s": 2.8, "lifetime_ps": 69, "percent_of_heat": 1.7}, {"branch": 3, "at": "q = (1/9, 0, −1/5)", "equivalent_wavevectors": 2, "frequency_cm-1": 63, "speed_km_per_s": 6.4, "lifetime_ps": 26, "percent_of_heat": 1.6}, {"branch": 1, "at": "q = (0, 0, 1/5)", "equivalent_wavevectors": 2, "frequency_cm-1": 23, "speed_km_per_s": 3.8, "lifetime_ps": 74, "percent_of_heat": 1.5}], "heat_capacity_weighted_anharmonic_linewidth_percent_of_frequency": 1.2, "cubic_forces_at_classical_thermal_displacements_percent_of_harmonic": 18, "four_phonon_percent_of_heat_carrying_phonons_scattering": 3, "tunnelling_percent_of_conductivity": 4}, "structure": {"cell": {"a": 5.175, "b": 3.358, "c": 11.275, "beta": 90.07}, "sites": [["Ni", "2e", 0.0057, 0.25, 0.0925], ["Ni", "2e", 0.0125, 0.25, 0.592], ["Ni", "2e", 0.4964, 0.25, 0.6533], ["Ni", "2e", 0.5126, 0.25, 0.1521], ["Ge", "2e", 0.1838, 0.25, 0.2921], ["Si", "2e", 0.183, 0.25, 0.7939], ["Si", "2e", 0.6801, 0.25, 0.9586], ["Si", "2e", 0.6818, 0.25, 0.4604]], "relaxed_in": "r²SCAN", "starting_structure": "an ordered model of a disordered alloy, made by putting other elements into a structure from the Materials Project or the Crystallography Open Database and relaxing it with the learned potential PET-OMat"}, "ground_state": {"method": "r²SCAN", "program": "dft", "energy_above_hull_meV_per_atom": 23, "magnetic_order": "none"}, "notes_on_the_results": {"notes": ["The conductivity would be 3% higher without four-phonon scattering, and unchanged in the relaxation-time approximation.", "Our own correction for the longest sound waves, which phono3py's mesh samples poorly, gives 13% of the conductivity.", "A separate calculation of its harmonic spectrum, by frozen waves, found no imaginary mode at its own wavevectors."]}, "run_times": {"this_property": ["Drawing of randomly displaced supercells: 2 s on 4 vCPUs (AMD EPYC).", "r²SCAN single point, 90 runs: from 22 s (48 atoms, 36 k-points) to 1.9 min (80 atoms, 48 k-points) on 16 vCPUs (AMD EPYC), summing to 74 min.", "phono3py and FourPhonon, phonon Boltzmann transport with three-phonon scattering and randomly sampled four-phonon processes, after a fit of force constants to given forces (16 atoms, 585 three-phonon q-points): 7.8 min on 16 vCPUs (AMD EPYC).", "Together these used 22 vCPU-hours."]}}